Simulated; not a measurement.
{"formula": "Y2Pt3GeSi4", "space_group": "P-4m2", "property": "Bader charges", "method": {"name": "r²SCAN, with Bader's analysis of the density", "program": "our DFT code", "known_error": "In our tests on over 100 crystals, our DFT code's and VASP's mean charges of an element differed by 0.01 e in the median, and by about 0.3 e at most, in perchlorates, where our DFT code's match a calculation with all the electrons."}, "notes": ["Sites are numbered by element in the order of the structure's list, and are given only where an element's atoms differ by 0.05 e or more.", "A Bader charge is not an oxidation state: in a salt it's usually smaller, and in an alloy it also counts how the atoms share the space.", "Our own script averages the atoms' charges, and gives any maximum of the density on a bond between two like atoms of a non-metal or metalloid to those atoms.", "Electrons between the atoms, as in an electride, count as an atom's unless the density has a maximum there.", "The values leave out spin–orbit coupling."], "structure": {"cell": {"a": 4.226, "c": 9.751}, "sites": [["Y", "2g", 0, 0.5, 0.2537], ["Pt", "1a", 0, 0, 0], ["Pt", "2g", 0, 0.5, 0.6221], ["Ge", "1b", 0.5, 0.5, 0], ["Si", "1c", 0.5, 0.5, 0.5], ["Si", "1d", 0, 0, 0.5], ["Si", "2g", 0, 0.5, 0.8631]], "relaxed_in": "r²SCAN", "starting_structure": "a calculated one from the Alexandria database"}, "values": {"mean_charges_e": {"Y": 1.78, "Pt": -2.1, "Ge": -0.34, "Si": 0.77}, "charges_of_unlike_sites_e": {"Pt1": -1.53, "Pt2": -2.38, "Si1": 1.04, "Si2": 1.03, "Si3": 0.5}, "mean_basin_volumes_Å3": {"Y": 15.2, "Pt": 25.1, "Ge": 18.1, "Si": 12.6}}, "ground_state": {"method": "r²SCAN", "program": "our DFT code", "energy_above_hull_meV_per_atom": 49, "magnetic_order": "none"}, "run_times": {"this_property": ["Our DFT code, r²SCAN single point with Bader charges (10 atoms, 576 k-points): 48 s on 4 vCPUs (AMD EPYC)."]}}